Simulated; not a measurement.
{"formula": "Ba2GeSb2", "space_group": "C2/m", "property": "Mössbauer parameters", "of": {"nucleus": "121Sb"}, "method": {"name": "r²SCAN+rVV10", "program": "dft", "known_error": "These runs use's own PAW data, which differ from the ground state's."}, "notes": ["The parameters are for atoms at rest. Velocities are for the γ ray of 37.13 keV. The coupling is eQVzz, for the ground level's tabulated quadrupole moment Q of −543 mb (Stone, IAEA, INDC(NDS)-0833, 2021). A site's number counts its element's sites in the structure's order.", "Spin–orbit coupling is left out, which can move the gradients at and beside Sb. In our tests it moved some heavy elements' by next to nothing, and Bi's in Bi₂Se₃ by over half.", "The remaining notes are on the crystal's structure and ground state.", "The ground state's two gaps alone don't show whether spin–orbit coupling has inverted the bands."], "caution": "The crystal's structure or ground state is in some doubt; see the notes after the results.", "values": {"sites": {"Sb1": {"isomer_shift_mm_per_s": -0.53, "quadrupole_coupling_mm_per_s": 14.42, "Vzz_1e21_V_per_m2": -32.9, "asymmetry": 0.54, "Vzz_axis": "at 84° to its shortest bond (to Ge)"}, "Sb2": {"isomer_shift_mm_per_s": 0.66, "quadrupole_coupling_mm_per_s": -12.9, "Vzz_1e21_V_per_m2": 29.4, "asymmetry": 0.17, "Vzz_axis": "towards a neighbouring Ge"}}, "mean_isomer_shift_mm_per_s": 0.07}, "structure": {"cell": {"a": 12.851, "b": 4.489, "c": 13.074, "beta": 112.3}, "sites": [["Ba", "4i", 0.0822, 0, 0.4113], ["Ba", "4i", 0.3206, 0, 0.8544], ["Ge", "4i", 0.4536, 0, 0.2322], ["Sb", "4i", 0.0718, 0, 0.8994], ["Sb", "4i", 0.3289, 0, 0.3575]], "relaxed_in": "r²SCAN+rVV10", "starting_structure": "a calculated one from the Alexandria database"}, "ground_state": {"method": "r²SCAN+rVV10", "program": "dft", "energy_above_hull_meV_per_atom": 57, "magnetic_order": "none"}, "notes_on_the_results": {"notes": ["By Löwdin's projections in the DFT code, Sb1's valence shell holds 1.60 s and 3.53 p electrons, of which the p orbital along the axis of Vzz holds 1.41 electrons, and the two across it 1.06 each on average; Sb2's valence shell holds 1.53 s and 3.74 p electrons, of which the p orbital along the axis of Vzz holds 1.02 electrons, and the two across it 1.36 each on average. These counts move charge from anions to cations, so they compare only between sites with like neighbours, and to about 0.03 electron. In our tests such counts followed large changes of a gradient, but not always those of about 10%. In a few test crystals an s electron was worth about −19 mm/s of shift, and a p electron +1.", "The isomer shift is against InSb, from the density at the nucleus by a straight line that is fitted to the measured shifts of 16 sites. How well it ranks similar crystals hasn't been tested.", "The remaining notes are on the crystal's structure and ground state.", "The crystal lies 57 meV per atom above another structure of this formula, one built by analogy with a form of Ba₂GeAs₂, in space group P2_1/c.", "The ground state's bands, in r²SCAN+rVV10, touch or overlap only slightly, and that functional can close a real gap."]}, "run_times": {"this_property": ["r²SCAN+rVV10 single point with electric field gradients (10 atoms, 1,152 k-points): 44 s on 16 vCPUs (Intel Xeon).", "r²SCAN+rVV10 single point with electric field gradients on a coarser k-mesh as a check (10 atoms, 540 k-points): 3.2 min on 4 vCPUs (Intel Xeon).", "r²SCAN+rVV10 single point (10 atoms, 135 k-points): 19 s on 16 vCPUs (Intel Xeon).", "Together these used 30 vCPU-minutes."]}}